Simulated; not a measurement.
{"formula": "Ni5Ge3", "space_group": "C2/c", "property": "lattice thermal conductivity", "of": {"temperature_K": 600}, "method": {"name": "the phonons' Boltzmann equation with three-phonon, four-phonon and isotope scattering but none by electrons, and wave-like tunnelling between branches, on forces from r²SCAN", "program": "The DFT code, phono3py 4.13 and FourPhonon 1.3, with our own scripts for the force constants", "known_error": "In our tests near 300 K, some in PBEsol, crystals that were too anharmonic for this method or had imaginary modes came out at 0.3 to 4 times the measured value."}, "notes": ["In r²SCAN the crystal has no gap, or one of under 0.1 eV. Heat that electrons carry, which is most of a good metal's, is left out, and so is their scattering of phonons. In our test, InAs, InSb and black phosphorus, whose calculated gaps are under 0.1 eV, came within 13% of their measured conductivities. Cu, TiC and θ-TaN came within 15% of the lattice's part in published calculations that have that scattering, but W was 4 times as high. Al was about 2 to 3.5 times as high as published even without it. TiN, HfN, TaC and NbC, which were checked for their high values, were 4 to 9 times as high as published lattice parts.", "An element's sites are numbered in the order in which the structure lists them.", "The supercells' electrons are smeared by 0.2 eV, which weakens any anomaly that comes from the Fermi surface.", "Wavevectors q are in the reciprocal axes of the conventional cell."], "caution": "Some of these results are doubtful; see the notes after them.", "structure": {"cell": {"a": 10.726, "b": 6.675, "c": 6.307, "beta": 120.93}, "sites": [["Ni", "4c", 0.25, 0.25, 0], ["Ni", "8f", 0.0729, 0.2437, 0.1455], ["Ni", "8f", 0.174, 0.4136, 0.5859], ["Ge", "4e", 0, 0.6033, 0.25], ["Ge", "8f", 0.1509, 0.0663, 0.5488]], "relaxed_in": "r²SCAN", "starting_structure": "a calculated one from the Materials Project"}, "values": {"conductivity_W_per_m_K": null}, "ground_state": {"method": "r²SCAN", "program": "dft", "energy_above_hull_meV_per_atom": 0, "magnetic_order": "none"}, "notes_on_the_results": {"notes": ["The conductivity isn't settled, since at 600 K the calculated widths of its phonons are on average 12.9% of their frequencies, and we trust this perturbation theory only up to 8%. The fitted force constants give no imaginary phonon.", "The solution itself came to 0.96 W/(m K), as a mean over directions. That and the figures below may be far off, and count as no values. In our tests, crystals that were too anharmonic mostly came out at 0.4 to 0.9 times their measured conductivities, but CuI at 4 times. The force constants were fitted to the forces in 86 randomly displaced supercells, without the long-range forces of Born charges, which need a gap.", "By direction, the solution came to 0.96 W/(m K) along a, 0.99 along b and 0.90 along c, and its principal values are 0.90, 0.99 and 1.00. The lowest lies 7° from c.", "The heat capacity is 3.36 MJ/(m³ K). In displacements as large as classical thermal motion's, the cubic forces are 29% of the harmonic ones. The strongest bonds set that figure, which says little of a loosely held atom. Over all the modes, most of which carry little heat, the phonons' widths are on average 12.9% of their frequencies. Four-phonon collisions make 27% of the scattering of those that carry the heat.", "Half of the heat is carried by phonons below 67 cm⁻¹, and nine tenths below 207, in a spectrum that reaches 320. Half is carried by free paths of over 1.3 nm, in modes that hold 1.2% of the heat capacity. Half is carried by phonons that are faster than 2.2 km/s, and half by those that live longer than 0.60 ps. These medians follow whichever modes still carry the heat, so more scattering can raise them.", "By frequency, in steps of 25 cm⁻¹ from zero, the shares of the heat are 12, 27, 17, 16, 5, 4, 4, 4, 3 and 3%, with 5% above 250. By branch, counted from the lowest at each wavevector, the first 6 carry 12, 21, 6, 7, 12 and 4%, and the other 42 together 39%.", "These are the 8 modes with the largest shares of the heat on this mesh of 490 wavevectors, each with its number of equivalent wavevectors, its frequency, speed and lifetime, and their joint share: branch 5 at q = (1/5, 0, −1/7), ×2, 44 cm⁻¹, 5.2 km/s, 4.5 ps, 5.2%; branch 2 at q = (0, 0, 1/7), ×2, 24 cm⁻¹, 2.8 km/s, 8.4 ps, 2.8%; branch 2 at q = (1/5, 0, −1/7), ×2, 23 cm⁻¹, 2.9 km/s, 7.0 ps, 2.6%; branch 5 at q = (0, 0, 1/7), ×2, 48 cm⁻¹, 5.2 km/s, 2.2 ps, 2.6%; branch 2 at q = (1/5, 0, 0), ×2, 22 cm⁻¹, 3.0 km/s, 7.1 ps, 2.4%; branch 7 at q = (2/5, 1/7, −1/7), ×4, 76 cm⁻¹, 4.7 km/s, 1.4 ps, 1.8%; branch 2 at q = (1/5, 1/7, −1/7), ×4, 33 cm⁻¹, 2.9 km/s, 2.8 ps, 1.7%; branch 2 at q = (0, 1/7, 0), ×2, 19 cm⁻¹, 2.6 km/s, 6.3 ps, 1.7%. The modes nearest Γ also stand for the longer waves that the mesh misses, so their shares, and those of the lowest frequencies, depend on the mesh. The four-phonon rates are sampled at random, so the lifetime and share of a mode that is scattered mostly that way can be far off.", "It would be 22% higher without four-phonon scattering, the same with one isotope of each element, and the same by relaxation times, which treat every collision as resisting the flow. Tunnelling between modes gives 60% of it, or 0.57 W/(m K), which is left out of the shares of the heat above. Our own correction for the longest sound waves, which phono3py's mesh samples poorly, gives 5% of the conductivity. In grains of 100 nm, whose walls scatter every phonon, it is 0.94 W/(m K), or 98% as much. Of the heat in those grains, tunnelling aside, half is carried below 69 cm⁻¹ and nine tenths below 212, and the lowest three branches carry 37%. With the bulk crystal's tunnelling, the conductivity within such a grain is 0.94 W/(m K) along a, 0.98 along b and 0.86 along c. Tunnelling isn't calculated again for the mean values without four-phonon scattering, with one isotope of each element and in grains, but is held at 0.57 W/(m K).", "By the fitted force constants, the lowest optical mode at Γ is 32 cm⁻¹, with 71% of its kinetic energy on Ni (49% on Ni1 and 19% on Ni3) and 29% on Ge (23% on Ge2); and the lowest mode of the waves that double the cell, at q = (1, 0, 1/2), is 54 cm⁻¹, with 66% of its kinetic energy on Ni (31% on Ni3 and 18% on Ni1) and 34% on Ge (32% on Ge2). Under 40 cm⁻¹ the fit can be off by tens of cm⁻¹, and can hide a weak instability.", "At 600 K its phonons are strongly damped. Heat then also shifts their frequencies, which is left out, and can change the value by a third or more.", "A separate calculation of its harmonic spectrum, by frozen waves, found no imaginary mode at its own wavevectors.", "The remaining notes are on the crystal's structure and ground state.", "The crystal's relaxation began in space group C2 with 16 atoms in the primitive cell, and ended within 0.03 Å of the higher symmetry of space group C2/c."]}, "run_times": {"this_property": ["Drawing of randomly displaced supercells: 2 s on 4 vCPUs (Intel Xeon).", "r²SCAN single point, 90 runs: from 35 s (48 atoms, 32 k-points) to 2.8 min (80 atoms, 32 k-points) on 16 vCPUs (AMD EPYC), summing to 2.0 h.", "phono3py and FourPhonon, phonon Boltzmann transport with three-phonon scattering and randomly sampled four-phonon processes, after a fit of force constants to given forces (16 atoms, 490 three-phonon q-points): 6.6 min on 16 vCPUs (AMD EPYC).", "Together these used 33 vCPU-hours."]}}